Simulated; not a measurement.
{"formula": "MnPt2Zn2", "space_group": "Cmmm", "property": "altermagnetism and spin splitting", "method": {"name": "r²SCAN", "program": "dft", "known_error": "Its classing of a given order agreed with a second analysis for all 137 antiferromagnets in our tests, so it is as sure as the calculated order and structure."}, "notes": ["In the calculated order, spins are opposed in all of the Mn–Mn pairs at 2.77 Å and in none at 3.85 Å. The real crystal's pattern can be another.", "The values leave out spin–orbit coupling.", "The remaining notes are on the crystal's structure and ground state.", "r²SCAN can give a metal moments that are too large, or that the real one lacks, and can choose the wrong order."], "values": {"is_altermagnet": false, "largest_spin_moment_within_a_sphere_μB": 4.02}, "structure": {"cell": {"a": 3.85, "b": 13.502, "c": 2.773}, "sites": [["Mn", "2a", 0, 0, 0], ["Pt", "4j", 0, 0.3903, 0.5], ["Zn", "4i", 0, 0.1954, 0]], "relaxed_in": "r²SCAN", "starting_structure": "a calculated one from the Alexandria database"}, "ground_state": {"method": "r²SCAN", "program": "dft", "energy_above_hull_meV_per_atom": 77, "magnetic_order": "antiferromagnetic"}, "notes_on_the_results": {"notes": ["It isn't an altermagnet, since a translation takes one spin's atoms to the other's, which makes the two spins' bands the same at every k-point. None of the orders that were searched is one."]}}